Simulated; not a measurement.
{"formula": "SrIr2Ga9", "space_group": "P6/mmm", "property": "relaxed structure and formation energy", "method": {"name": "r²SCAN", "program": "dft", "known_error": "On alloys and other crystals with few anions or none in our tests, it missed measured formation enthalpies by 0.05 eV per atom and volumes by 1.5% on average. Its competing phases and elements may have used any of our builds. Put on one zero, their energies agreed within 0.13 meV per atom in nine of ten, but about one magnetic run in fifty ended in another state."}, "notes": ["A learned potential took the relaxation's first steps, and DFT finished it. No distortion of lower symmetry was looked for, except any that an order of spins or orbitals brings, so the crystal may be unstable against one.", "The values with spin–orbit coupling rest on a further run, with no atom moved. All the others leave it out.", "The hull is built from a list of measured and predicted phases of these elements, in the same method. Most of those were relaxed by a learned potential and then loosely by DFT, which in a few left the potential's cell as it was.", "In our tests the cohesive energies of 22 transition metals missed by 0.4 eV per atom on average, and a compound carries its elements' errors in proportion.", "The states at the Fermi level are averaged over about 0.1 eV.", "A label such as Ga1 counts that element's sites, in the structure's order.", "The formation energy is relative to fcc Sr (ferromagnetic in r²SCAN, unlike the real metal; the moments lower that metal by about 8 meV per Sr atom), fcc Ir and α-Ga.", "Our list of phases has no other structure of this formula, so none was compared."], "structure": {"cell": {"a": 8.127, "c": 3.931}, "sites": [["Sr", "1a", 0, 0, 0], ["Ir", "2c", "1/3", "2/3", 0], ["Ga", "3f", 0.5, 0, 0], ["Ga", "6m", 0.2033, 0.4066, 0.5]], "relaxed_in": "r²SCAN", "before_relaxation": {"source": "a calculated one from the Alexandria database", "space_group": "P6/mmm", "cell": {"a": 8.231, "c": 3.95}, "sites": [["Sr", "1a", 0, 0, 0], ["Ir", "2c", "1/3", "2/3", 0], ["Ga", "3f", 0.5, 0, 0], ["Ga", "6m", 0.2025, 0.405, 0.5]]}}, "values": {"formation_energy_eV_per_atom": -0.43, "energy_above_hull_meV_per_atom": 35, "cohesive_energy_eV_per_atom": 3.9, "band_gap_eV": 0.0, "states_at_fermi_level_per_eV_per_atom": 0.14, "unenhanced_sommerfeld_coefficient_mJ_per_K2_per_mol_of_atoms": 0.33, "density_g_per_cm3": 8.12, "volume_Å3_per_atom": 18.73, "magnetic_order": "none", "formation_energy_with_spin_orbit_eV_per_atom": -0.425, "band_gap_with_spin_orbit_eV": 0.0, "states_at_fermi_level_with_spin_orbit_per_eV_per_atom": 0.14, "dimensions_of_bonding": 3, "is_polar": false, "nearest_neighbours_Å": {"Ir–Ga": 2.35, "Sr–Ga": 3.47}, "neighbours": {"Sr": "12 Ga at 3.47 Å and 2 Sr at 3.93 Å", "Ir": "9 Ga (3 at 2.35 and 6 at 2.69 Å) [tricapped trigonal prism]", "Ga1": "2 Ir at 2.35 Å (180° apart) and 8 Ga at 2.90 Å", "Ga2": "2 Ir at 2.69 Å, 8 Ga (2 at 2.86, 4 at 2.90 and 2 at 3.17 Å) and 2 Sr at 3.47 Å"}, "shortest_distances_of_other_pairs_Å": {"Ir–Ir": 3.93}, "lowest_mixture_of_other_formulas": [{"formula": "Ir4Ga9", "space_group": "I4_1/acd", "share_of_atoms": 0.481, "formation_energy_eV_per_atom": -0.486, "structure_is_by_analogy": true}, {"formula": "SrGa4", "space_group": "I4/mmm", "share_of_atoms": 0.417, "formation_energy_eV_per_atom": -0.479, "structure_is_from": "the Materials Project"}, {"formula": "Ir2Ga9", "space_group": "Pc", "share_of_atoms": 0.102, "formation_energy_eV_per_atom": -0.312, "structure_is_from": "the Materials Project"}], "energy_above_that_mixture_meV_per_atom": 35}, "notes_on_the_results": {"notes": ["The relaxed crystal is itself among the listed phases, one from Alexandria.", "No moments survive from a start with parallel spins."]}, "run_times": {"relaxation_and_ground_state": ["The learned potential PET-MAD, first guess at the structure, which DFT may not use (12 atoms): 15 s on 4 vCPUs (AMD EPYC).", "r²SCAN single point, 4 runs (12 atoms): from 7 s (225 k-points, light settings) to 39 s (225 k-points, spin-polarised, light settings) on 4 vCPUs, summing to 76 s.", "r²SCAN relaxation (12 atoms, 250 k-points, 5 steps): 5 s on 16 vCPUs (AMD EPYC).", "r²SCAN single point with band energies (12 atoms, 250 k-points, bands at 108 k-points): 34 s on 4 vCPUs (Intel Xeon Platinum 8375C).", "r²SCAN single point with density of states (12 atoms, 128 k-points, 1,024-point k-mesh for the density of states): 23 s on 4 vCPUs (Intel Xeon Platinum 8488C).", "r²SCAN+SOC single point with density of states (12 atoms, 128 k-points, 1,024-point k-mesh for the density of states): 57 s on 16 vCPUs (Intel Xeon).", "Together these used 26 vCPU-minutes."]}}